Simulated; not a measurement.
{"pair": "H–Ag", "atomic_numbers": [1, 47], "series": ["Short-range repulsion between H and another atom", "Short-range repulsion between Ag and another atom"], "about": "The energy of two neutral atoms as they're pushed together, over that of the separate atoms in the same method. It sets how an ion scatters and slows in plasma etching, sputtering and implantation. Each value is that of the lowest electronic state found with the nuclei at rest. A real collision can be too fast to stay in that state, and can eject electrons, and in a solid the neighbours change the last few eV.", "method": "All-electron calculations in PySCF, spin-unrestricted, with scalar relativity (spin-free X2C), Gaussian nuclei, density fitting and no spin–orbit coupling. The basis is Dyall's uncontracted all-electron triple-zeta one, to which we added even-tempered diffuse functions, and d and f functions in its gaps. It has no counterpoise correction. Of the functionals, r²SCAN is the main one, and only ωB97M-V has a term for dispersion.", "search": "At each distance r²SCAN searched the spins and the numbers of filled σ, π, δ and φ orbitals, in the like double-zeta basis, with real orbitals and the symmetry C2v. It moved one electron at a time, tried the neighbouring distances' configurations and orbitals, and tried opposite spins on the two atoms. The other methods ranked up to twelve of its configurations within 2 eV of its lowest, in that basis. Its own lowest few and each of theirs were then run in the triple-zeta basis, where each method gives its lowest. They all start from r²SCAN's orbitals, so they can miss a state that it puts higher or lacks, as where Hartree–Fock would part the two spins further, or slide into another of the same symmetry. No solution's stability was tested, so one may be a saddle point, and too high. For each free atom, up to eight within 2 eV were run in every method. A d-block atom was also run from every high-spin filling of its s and d orbitals, and of their hybrids. Under about 100 eV, Hartree–Fock then made a like search of its own for the pair, and gives the lower of its two results. MP2 and CCSD(T) weren't run on that search's states.", "correlated_methods": "CCSD(T) is unrestricted MP2 in the triple-zeta basis, plus the difference between CCSD(T) and MP2 in the double-zeta one, without its highest empty orbitals. For the pair it's the lowest over the configurations that are lowest in r²SCAN, ωB97M-V or MP2. A run with an amplitude over 0.6 has broken down, and isn't counted, for the pair or for an atom. CCSD(T) also needs the same Hartree–Fock determinant in both bases. So under 100 eV it isn't given where a jump in the difference between their MP2 correlation energies suggests otherwise, as at about 0.2% of points. MP2 and CCSD(T) correlate the outer 30 of the 48 electrons, and are given only at distances where a gap still lies between those and the rest. In MP2 tests of four heavy pairs that freeze shallow shells, that raised the repulsion by up to 4% at 20 to 110 eV, and by up to 16% at a few eV.", "formulas": "ZBL, Kr–C and Molière aren't calculations of this pair. They're the general screened Coulomb formulas that simulators of sputtering and implantation use, with the last two on Firsov's screening length, as in SDTrimSP's manual (Mutzke et al., report IPP 2019-02).", "numerical_checks": "A sample of 89 pairs was searched again, about twice as widely. Atoms with open d shells are the hardest to search, and there is one such atom in 39 of those pairs, and two in 14. Of the sample's 1845 distances, the second search was over 0.05 eV lower at 5 (at worst by 0.08 eV, for Mg–La at 2.2 Å, or 4% of its energy of 2.11 eV), and the first at 4 (at worst by 0.12 eV, for Br–Zr at 2 Å, or 7.1% of its energy of -1.67 eV). At 24 test geometries of 12 pairs, a much finer grid, exact integrals on the same density, and dropping fewer nearly dependent functions each moved r²SCAN's repulsion by at most 0.004 eV, and at most 0.7%.", "lab_check": "This sort of pair hasn't been checked against measurements, which we have only for pairs of noble gases. Pairs of noble gases missed our check against 26 curves of 14 pairs, which were fitted to the scattering of fast beams between 1954 and 1974, and mostly come from one review (Leonas, Sov. Phys. Usp. 15, 266 (1973)). At the middles of those curves, from 0.4 to 78 eV, r²SCAN's closest approach is off by a mean 5.4% (the mark was 5%, the signed mean is +3.7% and the worst 13%), CCSD(T)'s by 5.4% and the ZBL formula's by 9.7%. In its changes between pairs, of a mean 0.61 Å, r²SCAN is off by 21% (the mark was a third), with the right sign in 219 of the 222 over 0.1 Å.", "free_atoms_in_r²SCAN": {"H": {"spin": 1, "highest_filled_level_eV": -8.03}, "Ag": {"spin": 1, "highest_filled_level_eV": -4.94}}, "energies_eV": [{"distance_Å": 0.05, "r²SCAN": 8839.0, "LDA": 8839.0, "PBE0": 8839.0, "ωB97M-V": 8839.0, "Hartree–Fock": 8840.1, "MP2": 8839.0, "CCSD(T)": 8838.9, "ZBL": 9282.7, "Kr–C": 9222.2, "Molière": 8770.2}, {"distance_Å": 0.07, "r²SCAN": 5521.0, "LDA": 5520.6, "PBE0": 5520.9, "ωB97M-V": 5520.9, "Hartree–Fock": 5522.1, "MP2": 5520.9, "CCSD(T)": 5520.8, "ZBL": 5836.0, "Kr–C": 5756.4, "Molière": 5480.8}, {"distance_Å": 0.1, "r²SCAN": 3213.0, "LDA": 3212.5, "PBE0": 3212.8, "ωB97M-V": 3212.9, "Hartree–Fock": 3214.0, "MP2": 3212.8, "CCSD(T)": 3212.7, "ZBL": 3428.9, "Kr–C": 3346.2, "Molière": 3196.2}, {"distance_Å": 0.125, "r²SCAN": 2219.1, "LDA": 2218.7, "PBE0": 2219.0, "ωB97M-V": 2219.0, "Hartree–Fock": 2220.1, "MP2": 2218.8, "CCSD(T)": 2218.7, "ZBL": 2396.8, "Kr–C": 2322.3, "Molière": 2222.4}, {"distance_Å": 0.15, "r²SCAN": 1610.0, "LDA": 1609.7, "PBE0": 1610.0, "ωB97M-V": 1610.0, "Hartree–Fock": 1611.0, "MP2": 1609.7, "CCSD(T)": 1609.6, "ZBL": 1758.1, "Kr–C": 1694.8, "Molière": 1624.3}, {"distance_Å": 0.2, "r²SCAN": 947.6, "LDA": 947.1, "PBE0": 947.6, "ωB97M-V": 947.6, "Hartree–Fock": 948.8, "MP2": 947.3, "CCSD(T)": 947.2, "ZBL": 1038.1, "Kr–C": 996.5, "Molière": 959.8}, {"distance_Å": 0.25, "r²SCAN": 616.0, "LDA": 615.2, "PBE0": 616.0, "ωB97M-V": 616.0, "Hartree–Fock": 617.5, "MP2": 615.8, "CCSD(T)": 615.8, "ZBL": 664.2, "Kr–C": 638.5, "Molière": 621.9}, {"distance_Å": 0.3, "r²SCAN": 420.4, "LDA": 419.5, "PBE0": 420.4, "ωB97M-V": 420.4, "Hartree–Fock": 421.9, "MP2": 420.2, "CCSD(T)": 420.2, "ZBL": 448.2, "Kr–C": 432.5, "Molière": 429.1}, {"distance_Å": 0.35, "r²SCAN": 292.7, "LDA": 292.0, "PBE0": 292.8, "ωB97M-V": 292.7, "Hartree–Fock": 294.1, "MP2": 292.5, "CCSD(T)": 292.5, "ZBL": 314.4, "Kr–C": 304.6, "Molière": 309.9}, {"distance_Å": 0.4, "r²SCAN": 206.1, "LDA": 205.6, "PBE0": 206.2, "ωB97M-V": 206.2, "Hartree–Fock": 207.5, "MP2": 206.0, "CCSD(T)": 205.9, "ZBL": 227.3, "Kr–C": 220.9, "Molière": 231.4}, {"distance_Å": 0.45, "r²SCAN": 146.7, "LDA": 146.3, "PBE0": 146.9, "ωB97M-V": 146.8, "Hartree–Fock": 148.0, "MP2": 146.6, "CCSD(T)": 146.5, "ZBL": 168.4, "Kr–C": 163.9, "Molière": 177.3}, {"distance_Å": 0.5, "r²SCAN": 105.6, "LDA": 105.2, "PBE0": 105.7, "ωB97M-V": 105.6, "Hartree–Fock": 106.8, "MP2": 105.5, "CCSD(T)": 105.4, "ZBL": 127.3, "Kr–C": 123.9, "Molière": 138.4}, {"distance_Å": 0.6, "r²SCAN": 56.4, "LDA": 55.98, "PBE0": 56.54, "ωB97M-V": 56.47, "Hartree–Fock": 57.59, "MP2": 56.22, "CCSD(T)": 56.17, "ZBL": 76.36, "Kr–C": 74.06, "Molière": 87.92}, {"distance_Å": 0.7, "r²SCAN": 30.98, "LDA": 30.48, "PBE0": 31.15, "ωB97M-V": 31.1, "Hartree–Fock": 32.32, "MP2": 30.78, "CCSD(T)": 30.78, "ZBL": 48.16, "Kr–C": 46.43, "Molière": 58.01}, {"distance_Å": 0.8, "r²SCAN": 17.07, "LDA": 16.49, "PBE0": 17.26, "ωB97M-V": 17.21, "Hartree–Fock": 18.59, "MP2": 16.85, "CCSD(T)": 16.9, "ZBL": 31.55, "Kr–C": 30.21, "Molière": 39.25}, {"distance_Å": 0.9, "r²SCAN": 9.034, "LDA": 8.418, "PBE0": 9.261, "ωB97M-V": 9.195, "Hartree–Fock": 10.72, "MP2": 8.834, "CCSD(T)": 8.924, "ZBL": 21.29, "Kr–C": 20.24, "Molière": 27.04}, {"distance_Å": 1.0, "r²SCAN": 4.225, "LDA": 3.6, "PBE0": 4.481, "ωB97M-V": 4.394, "Hartree–Fock": 6.011, "MP2": 4.062, "CCSD(T)": 4.17, "ZBL": 14.7, "Kr–C": 13.88, "Molière": 18.88}, {"distance_Å": 1.1, "r²SCAN": 1.3, "LDA": 0.684, "PBE0": 1.567, "ωB97M-V": 1.457, "Hartree–Fock": 3.099, "MP2": 1.191, "CCSD(T)": 1.285, "ZBL": 10.34, "Kr–C": 9.701, "Molière": 13.32}, {"distance_Å": 1.2, "r²SCAN": -0.475, "LDA": -1.07, "PBE0": -0.211, "ωB97M-V": -0.345, "Hartree–Fock": 1.267, "MP2": -0.519, "CCSD(T)": -0.464, "ZBL": 7.399, "Kr–C": 6.884, "Molière": 9.477}, {"distance_Å": 1.3, "r²SCAN": -1.523, "LDA": -2.093, "PBE0": -1.274, "ωB97M-V": -1.431, "Hartree–Fock": 0.117, "MP2": -1.502, "CCSD(T)": -1.499, "ZBL": 5.366, "Kr–C": 4.945, "Molière": 6.791}], "closest_approach": {"about": "The turning point of a head-on collision with that energy in the centre-of-mass frame, by interpolating each method's energies.", "values": [{"energy_eV": 1, "distance_Å": {"r²SCAN": 1.114, "LDA": 1.086, "PBE0": 1.127, "ωB97M-V": 1.121, "Hartree–Fock": 1.216, "MP2": 1.109, "CCSD(T)": 1.113, "ZBL": 1.893, "Kr–C": 1.822, "Molière": 1.906}, "formulas'_errors_in_%_of_r²SCAN's_distance": {"ZBL": 69.9, "Kr–C": 63.6, "Molière": 71.1}, "of_the_methods_but_Hartree–Fock": {"spread_in_%_of_r²SCAN's_distance": 3.6, "against_ZBL": "all stop the atoms closer together"}}, {"energy_eV": 3, "distance_Å": {"r²SCAN": 1.036, "LDA": 1.017, "PBE0": 1.045, "ωB97M-V": 1.041, "Hartree–Fock": 1.104, "MP2": 1.031, "CCSD(T)": 1.035, "ZBL": 1.492, "Kr–C": 1.457, "Molière": 1.553}, "formulas'_errors_in_%_of_r²SCAN's_distance": {"ZBL": 44.0, "Kr–C": 40.6, "Molière": 49.9}, "of_the_methods_but_Hartree–Fock": {"spread_in_%_of_r²SCAN's_distance": 2.7, "against_ZBL": "all stop the atoms closer together"}}, {"energy_eV": 10, "distance_Å": {"r²SCAN": 0.885, "LDA": 0.876, "PBE0": 0.888, "ωB97M-V": 0.887, "Hartree–Fock": 0.912, "MP2": 0.882, "CCSD(T)": 0.883, "ZBL": 1.11, "Kr–C": 1.091, "Molière": 1.184}, "formulas'_errors_in_%_of_r²SCAN's_distance": {"ZBL": 25.4, "Kr–C": 23.3, "Molière": 33.8}, "of_the_methods_but_Hartree–Fock": {"spread_in_%_of_r²SCAN's_distance": 1.4, "against_ZBL": "all stop the atoms closer together"}}, {"energy_eV": 30, "distance_Å": {"r²SCAN": 0.705, "LDA": 0.703, "PBE0": 0.706, "ωB97M-V": 0.706, "Hartree–Fock": 0.713, "MP2": 0.704, "CCSD(T)": 0.704, "ZBL": 0.812, "Kr–C": 0.802, "Molière": 0.872}, "formulas'_errors_in_%_of_r²SCAN's_distance": {"ZBL": 15.2, "Kr–C": 13.6, "Molière": 23.6}, "of_the_methods_but_Hartree–Fock": {"spread_in_%_of_r²SCAN's_distance": 0.5, "against_ZBL": "all stop the atoms closer together"}}, {"energy_eV": 100, "distance_Å": {"r²SCAN": 0.508, "LDA": 0.508, "PBE0": 0.509, "ωB97M-V": 0.508, "Hartree–Fock": 0.51, "MP2": 0.508, "CCSD(T)": 0.508, "ZBL": 0.546, "Kr–C": 0.54, "Molière": 0.571}, "formulas'_errors_in_%_of_r²SCAN's_distance": {"ZBL": 7.4, "Kr–C": 6.3, "Molière": 12.2}, "of_the_methods_but_Hartree–Fock": {"spread_in_%_of_r²SCAN's_distance": 0.2, "against_ZBL": "all stop the atoms closer together"}}, {"energy_eV": 300, "distance_Å": {"r²SCAN": 0.3465, "LDA": 0.3462, "PBE0": 0.3466, "ωB97M-V": 0.3465, "Hartree–Fock": 0.3472, "MP2": 0.3465, "CCSD(T)": 0.3464, "ZBL": 0.357, "Kr–C": 0.3523, "Molière": 0.3553}, "formulas'_errors_in_%_of_r²SCAN's_distance": {"ZBL": 3.0, "Kr–C": 1.7, "Molière": 2.5}, "of_the_methods_but_Hartree–Fock": {"spread_in_%_of_r²SCAN's_distance": 0.1, "against_ZBL": "all stop the atoms closer together"}}, {"energy_eV": 1000, "distance_Å": {"r²SCAN": 0.1944, "LDA": 0.1943, "PBE0": 0.1944, "ωB97M-V": 0.1944, "Hartree–Fock": 0.1945, "MP2": 0.1943, "CCSD(T)": 0.1943, "ZBL": 0.2039, "Kr–C": 0.1996, "Molière": 0.1957}, "formulas'_errors_in_%_of_r²SCAN's_distance": {"ZBL": 4.9, "Kr–C": 2.7, "Molière": 0.7}, "of_the_methods_but_Hartree–Fock": {"spread_in_%_of_r²SCAN's_distance": 0.0, "against_ZBL": "all stop the atoms closer together"}}, {"energy_eV": 3000, "distance_Å": {"r²SCAN": 0.1044, "LDA": 0.1044, "PBE0": 0.1044, "ωB97M-V": 0.1044, "Hartree–Fock": 0.1044, "MP2": 0.1044, "CCSD(T)": 0.1044, "ZBL": 0.1089, "Kr–C": 0.107, "Molière": 0.1041}, "formulas'_errors_in_%_of_r²SCAN's_distance": {"ZBL": 4.3, "Kr–C": 2.6, "Molière": -0.3}, "of_the_methods_but_Hartree–Fock": {"spread_in_%_of_r²SCAN's_distance": 0.0, "against_ZBL": "all stop the atoms closer together"}}]}, "momentum_transfer_cross_section": {"about": "The classical scattering integral of 1 − cos θ over the impact area, at that energy in the centre-of-mass frame, by our own quadrature. A calculated curve counts only where it's positive, so the pair's attraction is left out. The nuclear stopping is the energy that the moving atom loses to one at rest, integrated over the impact area, and so is that area times half its loss in a head-on collision. It's for the elements' mean masses, and leaves out electronic stopping.", "values": [{"energy_eV": 100, "area_Å²": {"r²SCAN": 1.02, "LDA": 1.02, "PBE0": 1.02, "ωB97M-V": 1.02, "Hartree–Fock": 1.03, "MP2": 1.02, "CCSD(T)": 1.02, "ZBL": 1.23, "Kr–C": 1.2, "Molière": 1.39}, "formulas'_errors_in_%_of_r²SCAN's_area": {"ZBL": 20.0, "Kr–C": 17.5, "Molière": 35.5}, "nuclear_stopping": {"H on Ag": {"energy_in_the_laboratory_eV": 101, "eV_Å²": {"r²SCAN": 1.9, "ZBL": 2.28}}, "Ag on H": {"energy_in_the_laboratory_eV": 10801, "eV_Å²": {"r²SCAN": 203.0, "ZBL": 244.0}}}}, {"energy_eV": 300, "area_Å²": {"r²SCAN": 0.512, "LDA": 0.512, "PBE0": 0.512, "ωB97M-V": 0.512, "Hartree–Fock": 0.513, "MP2": 0.512, "CCSD(T)": 0.512, "ZBL": 0.558, "Kr–C": 0.546, "Molière": 0.583}, "formulas'_errors_in_%_of_r²SCAN's_area": {"ZBL": 8.9, "Kr–C": 6.5, "Molière": 13.8}, "nuclear_stopping": {"H on Ag": {"energy_in_the_laboratory_eV": 303, "eV_Å²": {"r²SCAN": 2.85, "ZBL": 3.1}}, "Ag on H": {"energy_in_the_laboratory_eV": 32404, "eV_Å²": {"r²SCAN": 304.0, "ZBL": 331.0}}}}, {"energy_eV": 1000, "area_Å²": {"r²SCAN": 0.188, "LDA": 0.188, "PBE0": 0.188, "ωB97M-V": 0.188, "Hartree–Fock": 0.188, "MP2": 0.188, "CCSD(T)": 0.188, "ZBL": 0.201, "Kr–C": 0.194, "Molière": 0.192}, "formulas'_errors_in_%_of_r²SCAN's_area": {"ZBL": 7.0, "Kr–C": 3.3, "Molière": 2.0}, "nuclear_stopping": {"H on Ag": {"energy_in_the_laboratory_eV": 1009, "eV_Å²": {"r²SCAN": 3.48, "ZBL": 3.72}}, "Ag on H": {"energy_in_the_laboratory_eV": 108012, "eV_Å²": {"r²SCAN": 372.0, "ZBL": 398.0}}}}, {"energy_eV": 3000, "area_Å²": {"r²SCAN": 0.06, "LDA": 0.06, "PBE0": 0.06, "ωB97M-V": 0.06, "Hartree–Fock": 0.0601, "MP2": 0.06, "CCSD(T)": 0.06, "ZBL": 0.0655, "Kr–C": 0.063, "Molière": 0.0603}, "formulas'_errors_in_%_of_r²SCAN's_area": {"ZBL": 9.1, "Kr–C": 4.9, "Molière": 0.4}, "nuclear_stopping": {"H on Ag": {"energy_in_the_laboratory_eV": 3028, "eV_Å²": {"r²SCAN": 3.33, "ZBL": 3.64}}, "Ag on H": {"energy_in_the_laboratory_eV": 324036, "eV_Å²": {"r²SCAN": 357.0, "ZBL": 389.0}}}}]}, "electronic_states": {"about": "In r²SCAN. The screening is the energy as a share of the bare nuclei's repulsion. The spin is the excess of electrons with one spin over those with the other, or 2S. Where S² is well over S(S + 1), the determinant mixes several spin states, and its spin needn't be the true ground state's. Other methods' spins are given where their lowest configuration's differs. A dipole is positive if the second atom's end is. The next configuration's energy is over the lowest's, and is given only where one that was run lies within 1 eV. It has to differ in its numbers of σ, π, δ or φ electrons, or of doubly filled orbitals.", "values": [{"distance_Å": 0.05, "screening": 0.653, "electrons": "20 σ, 20 π, 8 δ", "spin": 0, "S²": 0.0, "highest_filled_level_eV": -5.69, "dipole_D": 0.31, "starts_tried": 4}, {"distance_Å": 0.07, "screening": 0.571, "electrons": "20 σ, 20 π, 8 δ", "spin": 0, "S²": 0.0, "highest_filled_level_eV": -5.67, "dipole_D": 0.34, "starts_tried": 5}, {"distance_Å": 0.1, "screening": 0.475, "electrons": "20 σ, 20 π, 8 δ", "spin": 0, "S²": 0.0, "highest_filled_level_eV": -5.67, "dipole_D": 0.42, "starts_tried": 5}, {"distance_Å": 0.125, "screening": 0.41, "electrons": "20 σ, 20 π, 8 δ", "spin": 0, "S²": 0.0, "highest_filled_level_eV": -5.69, "dipole_D": 0.47, "starts_tried": 5}, {"distance_Å": 0.15, "screening": 0.357, "electrons": "20 σ, 20 π, 8 δ", "spin": 0, "S²": 0.0, "highest_filled_level_eV": -5.71, "dipole_D": 0.49, "starts_tried": 5}, {"distance_Å": 0.2, "screening": 0.28, "electrons": "20 σ, 20 π, 8 δ", "spin": 0, "S²": 0.0, "highest_filled_level_eV": -5.72, "dipole_D": 0.49, "starts_tried": 5}, {"distance_Å": 0.25, "screening": 0.228, "electrons": "20 σ, 20 π, 8 δ", "spin": 0, "S²": 0.0, "highest_filled_level_eV": -5.73, "dipole_D": 0.54, "starts_tried": 5}, {"distance_Å": 0.3, "screening": 0.186, "electrons": "20 σ, 20 π, 8 δ", "spin": 0, "S²": 0.0, "highest_filled_level_eV": -5.73, "dipole_D": 0.63, "starts_tried": 5}, {"distance_Å": 0.35, "screening": 0.151, "electrons": "20 σ, 20 π, 8 δ", "spin": 0, "S²": 0.0, "highest_filled_level_eV": -5.74, "dipole_D": 0.7, "starts_tried": 5}, {"distance_Å": 0.4, "screening": 0.122, "electrons": "20 σ, 20 π, 8 δ", "spin": 0, "S²": 0.0, "highest_filled_level_eV": -5.75, "dipole_D": 0.75, "starts_tried": 5}, {"distance_Å": 0.45, "screening": 0.0976, "electrons": "20 σ, 20 π, 8 δ", "spin": 0, "S²": 0.0, "highest_filled_level_eV": -5.76, "dipole_D": 0.78, "starts_tried": 5}, {"distance_Å": 0.5, "screening": 0.078, "electrons": "20 σ, 20 π, 8 δ", "spin": 0, "S²": 0.0, "highest_filled_level_eV": -5.78, "dipole_D": 0.81, "starts_tried": 5}, {"distance_Å": 0.6, "screening": 0.05, "electrons": "20 σ, 20 π, 8 δ", "spin": 0, "S²": 0.0, "highest_filled_level_eV": -5.81, "dipole_D": 0.89, "starts_tried": 5}, {"distance_Å": 0.7, "screening": 0.032, "electrons": "20 σ, 20 π, 8 δ", "spin": 0, "S²": 0.0, "highest_filled_level_eV": -5.83, "dipole_D": 1.03, "starts_tried": 5}, {"distance_Å": 0.8, "screening": 0.0202, "electrons": "20 σ, 20 π, 8 δ", "spin": 0, "S²": 0.0, "highest_filled_level_eV": -5.86, "dipole_D": 1.22, "starts_tried": 5}, {"distance_Å": 0.9, "screening": 0.012, "electrons": "20 σ, 20 π, 8 δ", "spin": 0, "S²": 0.0, "highest_filled_level_eV": -5.87, "dipole_D": 1.45, "starts_tried": 5}, {"distance_Å": 1.0, "screening": 0.00624, "electrons": "20 σ, 20 π, 8 δ", "spin": 0, "S²": 0.0, "highest_filled_level_eV": -5.88, "dipole_D": 1.7, "starts_tried": 5}, {"distance_Å": 1.1, "screening": 0.00211, "electrons": "20 σ, 20 π, 8 δ", "spin": 0, "S²": 0.0, "highest_filled_level_eV": -5.89, "dipole_D": 1.93, "starts_tried": 5}, {"distance_Å": 1.2, "screening": -0.000842, "electrons": "20 σ, 20 π, 8 δ", "spin": 0, "S²": 0.0, "highest_filled_level_eV": -5.91, "dipole_D": 2.13, "starts_tried": 6}, {"distance_Å": 1.3, "screening": -0.00292, "electrons": "20 σ, 20 π, 8 δ", "spin": 0, "S²": 0.0, "highest_filled_level_eV": -5.92, "dipole_D": 2.3, "starts_tried": 6}]}, "convergence_with_the_basis": [{"distance_Å": 0.1, "r²SCAN_eV": {"double_zeta": 3214.4, "triple_zeta": 3213.0, "quadruple_zeta": 3212.8}, "triple_over_quadruple_in_%": 0.0}, {"distance_Å": 0.35, "r²SCAN_eV": {"double_zeta": 292.9, "triple_zeta": 292.7, "quadruple_zeta": 292.5}, "triple_over_quadruple_in_%": 0.1}, {"distance_Å": 0.7, "r²SCAN_eV": {"double_zeta": 31.33, "triple_zeta": 30.98, "quadruple_zeta": 30.86}, "triple_over_quadruple_in_%": 0.4}, {"distance_Å": 1.0, "r²SCAN_eV": {"double_zeta": 4.37, "triple_zeta": 4.225, "quadruple_zeta": 4.189}, "triple_over_quadruple_in_%": 0.8}], "against_VASP": {"about": "How close VASP's PAW files can come. These are other runs than those above: r²SCAN without spin and with Fermi smearing of 0.3 eV, for the pair and its atoms, so that both codes treat spin and occupations alike. The values are free energies. VASP had its PBE-made files, a cubic box of 11 Å and the stated cutoff. Its error is against PySCF with all electrons, and includes those of its frozen cores, its overlapping spheres, its cutoff and its box, and that of PySCF's basis. The box's reached 3.5% in tests with Cs, at 3 eV. VASP's error is given as a percentage only where the all-electron repulsion is over 3 eV. A null is a run that didn't converge or finish, as VASP's may not where its spheres overlap far.", "values": [{"distance_Å": 0.4, "all_electrons_eV": 205.3, "VASP_eV": {"H and Ag at 400 eV": 160.7, "H and Ag_pv at 400 eV": 217.0, "H_h_GW and Ag_sv_GW at 900 eV": 224.3}, "error_in_%": {"H and Ag at 400 eV": -21.7, "H and Ag_pv at 400 eV": 5.7, "H_h_GW and Ag_sv_GW at 900 eV": 9.3}}, {"distance_Å": 0.45, "all_electrons_eV": 145.9, "VASP_eV": {"H and Ag at 400 eV": 123.0, "H and Ag_pv at 400 eV": 161.7, "H_h_GW and Ag_sv_GW at 900 eV": 164.4}, "error_in_%": {"H and Ag at 400 eV": -15.7, "H and Ag_pv at 400 eV": 10.8, "H_h_GW and Ag_sv_GW at 900 eV": 12.7}}, {"distance_Å": 0.5, "all_electrons_eV": 104.8, "VASP_eV": {"H and Ag at 400 eV": 94.46, "H and Ag_pv at 400 eV": 120.5, "H_h_GW and Ag_sv_GW at 900 eV": 120.3}, "error_in_%": {"H and Ag at 400 eV": -9.8, "H and Ag_pv at 400 eV": 15.0, "H_h_GW and Ag_sv_GW at 900 eV": 14.8}}, {"distance_Å": 0.6, "all_electrons_eV": 55.58, "VASP_eV": {"H and Ag at 400 eV": 55.6, "H and Ag_pv at 400 eV": 66.55, "H_h_GW and Ag_sv_GW at 900 eV": 63.89}, "error_in_%": {"H and Ag at 400 eV": 0.0, "H and Ag_pv at 400 eV": 19.7, "H_h_GW and Ag_sv_GW at 900 eV": 15.0}}, {"distance_Å": 0.7, "all_electrons_eV": 30.16, "VASP_eV": {"H and Ag at 400 eV": 32.12, "H and Ag_pv at 400 eV": 35.93, "H_h_GW and Ag_sv_GW at 900 eV": 33.48}, "error_in_%": {"H and Ag at 400 eV": 6.5, "H and Ag_pv at 400 eV": 19.1, "H_h_GW and Ag_sv_GW at 900 eV": 11.0}}, {"distance_Å": 0.8, "all_electrons_eV": 16.25, "VASP_eV": {"H and Ag at 400 eV": 17.76, "H and Ag_pv at 400 eV": 18.67, "H_h_GW and Ag_sv_GW at 900 eV": 17.27}, "error_in_%": {"H and Ag at 400 eV": 9.3, "H and Ag_pv at 400 eV": 14.9, "H_h_GW and Ag_sv_GW at 900 eV": 6.2}}, {"distance_Å": 0.9, "all_electrons_eV": 8.212, "VASP_eV": {"H and Ag at 400 eV": 9.001, "H and Ag_pv at 400 eV": 9.039, "H_h_GW and Ag_sv_GW at 900 eV": 8.451}, "error_in_%": {"H and Ag at 400 eV": 9.6, "H and Ag_pv at 400 eV": 10.1, "H_h_GW and Ag_sv_GW at 900 eV": 2.9}}, {"distance_Å": 1.0, "all_electrons_eV": 3.402, "VASP_eV": {"H and Ag at 400 eV": 3.716, "H and Ag_pv at 400 eV": 3.629, "H_h_GW and Ag_sv_GW at 900 eV": 3.44}, "error_in_%": {"H and Ag at 400 eV": 9.2, "H and Ag_pv at 400 eV": 6.7, "H_h_GW and Ag_sv_GW at 900 eV": 1.1}}, {"distance_Å": 1.1, "all_electrons_eV": 0.477, "VASP_eV": {"H and Ag at 400 eV": 0.576, "H and Ag_pv at 400 eV": 0.53, "H_h_GW and Ag_sv_GW at 900 eV": 0.479}}, {"distance_Å": 1.2, "all_electrons_eV": -1.298, "VASP_eV": {"H and Ag at 400 eV": -1.268, "H and Ag_pv at 400 eV": -1.279, "H_h_GW and Ag_sv_GW at 900 eV": -1.298}}, {"distance_Å": 1.3, "all_electrons_eV": -2.346, "VASP_eV": {"H and Ag at 400 eV": -2.333, "H and Ag_pv at 400 eV": -2.333, "H_h_GW and Ag_sv_GW at 900 eV": -2.346}}, {"distance_Å": 1.4, "all_electrons_eV": -2.927, "VASP_eV": {"H and Ag at 400 eV": -2.918, "H and Ag_pv at 400 eV": -2.915, "H_h_GW and Ag_sv_GW at 900 eV": -2.925}}, {"distance_Å": 1.5, "all_electrons_eV": -3.205, "VASP_eV": {"H and Ag at 400 eV": -3.197, "H and Ag_pv at 400 eV": -3.193, "H_h_GW and Ag_sv_GW at 900 eV": -3.202}}]}, "run_times": ["a free atom's levels in PySCF, in r²SCAN and then Hartree–Fock, to choose its frozen core, 2 runs (1 atoms): 2 to 4 s each on 16 vCPUs (AMD EPYC).", "all-electron runs of a free atom in PySCF: a search of its configurations in r²SCAN, and then LDA, PBE0, ωB97M-V, Hartree–Fock, MP2 and CCSD(T), 2 runs (1 atoms): 9 to 162 s each on 16 vCPUs (AMD EPYC).", "all-electron runs of the pair at each distance in PySCF: a search of its configurations in r²SCAN, and then LDA, PBE0, ωB97M-V, Hartree–Fock, MP2 and CCSD(T) (2 atoms): 711 s on 32 vCPUs (AMD EPYC).", "a search of the pair's configurations, in all-electron Hartree–Fock in PySCF (2 atoms): 65 s on 16 vCPUs (AMD EPYC).", "all-electron runs of a free atom in PySCF, from each high-spin filling of its s and d orbitals: r²SCAN, LDA, PBE0, ωB97M-V, Hartree–Fock, MP2 and CCSD(T) (1 atoms): 77 s on 16 vCPUs (AMD EPYC).", "all-electron r²SCAN single points without spin in PySCF, of the pair and its atoms (2 atoms): 26 s on 16 vCPUs (AMD EPYC)."]}